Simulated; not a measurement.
{"material": "Al0.75Sc0.25N with Y on 16.7% of the cation sites, as a (0001) film at +1% biaxial strain", "wanted": "its permittivity, stiffness and piezoelectric constants", "series": ["Wurtzites with 8 Y on cation sites, in a cell of 48 formula units, as a film at +1% strain: the host changes", "Al0.75Sc0.25N with 8 X on cation sites, in a cell of 48 formula units, as a film at +1% strain: the element X changes", "Al0.75Sc0.25N with n Y on cation sites, in a cell of 48 formula units, as a film at +1% strain: the number n changes", "Al0.75Sc0.25N with 8 Y on cation sites, in a cell of 48 formula units, as a film: the strain changes"], "method": "Plane-wave PAW DFT in our DFT code, at 0 K, in a neutral periodic cell of 48 formula units, Al28Sc12Y8N48, with a smooth cutoff centred at 570 eV (510 in HSE06). Structures were searched with the learned potential PET-MAD, and relaxed on the forces of r²SCAN+rVV10. The cations are in one fixed quasi-random arrangement. The film is a bulk cell with no surfaces, whose plane is held at this strain from the same composition's stress-free wurtzite phase (positive is tensile). Its height is free. Values in r²SCAN, PBEsol and LDA are each relaxed again in that functional, on its own lattice. Gaps are between the last filled and the first empty level on four k-points that include Γ, after a search for lower electronic states, and HSE06's are on the r²SCAN+rVV10 structures. Optical permittivities and Born charges are by perturbation theory, on k-points that our DFT code refines. The ions' harmonic response, the stiffness and the Berry phases are by finite differences on the k-point (¼, ¼, ¼).", "definitions": "Permittivities are relative and at fixed strain, stiffnesses are at fixed field, and piezoelectric constants are the proper ones. All are those of one domain, with no part from moving walls, hopping defects or a change of phase. Axis 3 is c, from a cation to the anion that it bonds along c, and the tensors are averaged about it. d33f = e33/C33 and e31f = e31 − e33·C13/C33 are a clamped film's, kt² = e33²/(e33² + ε₀·ε33·C33), and the sound speed is the longitudinal one at open circuit. Stiffnesses are the slopes of the stress in the strained state, and C13 is that of σ3. The effective polar frequency is that at which one vibration with all the Born charges' strength would give the ions' part of the permittivity. The shifts are means along axis 3, for a field or a strain along it, and linearity is tested only there. Coordinations are Hoppe's effective ones.", "known_errors": ["Mean errors of r²SCAN+rVV10 against measurements at room temperature, with marks that were set beforehand: undoped wurtzites' stiffness, 5% on 15 values (mark 10%); undoped wurtzites' piezoelectric constants, 17% on 6 values (mark 20%); undoped wurtzites' static permittivity, 8% on 5 values (mark 15%); AlScN's stiffness, 5% on 14 values (mark 10%) and 8% on 6 changes with doping (mark 50%); AlScN's piezoelectric constants e, 10% on 11 values (mark 20%) and 22% on 2 changes with doping (mark 50%); AlScN's piezoelectric constants d, 13% on 7 values (mark 30%); d33 in wurtzite alloys other than AlScN, 57% on 4 values (mark 30%), which misses; their gain in d33, 37% on 6 changes with doping (mark 50%); AlN alloys' coupling, 36% on 7 values (mark 30%) and 65% on 2 changes with doping (mark 50%), which misses; AlN alloys' sound speed, 6% on 5 values (mark 7%) and 20% on 3 changes with doping (mark 50%); AlN alloys' static permittivity, 19% on 8 values (mark 20%); wurtzites' optical permittivity, 12% on 11 values (mark 10%) and 37% on 5 changes with doping (mark 50%), which misses.", "For AlN and its alloys alone, the sizes were off by these amounts: static permittivity −35 to +15% (9 values); constants e −13 to +24% (14 values); constants d −22 to +28% (9 values); coupling −4 to +94% (7 values); stiffness −16 to +14% (19 values); optical permittivity −6 to −3% (3 values).", "Most alloys' measured values are films' or resonators', and laboratories differ by up to about half, so that error may not all be the method's. Strained films, GaN's piezoelectric constants and hosts other than AlN, GaN and ZnO weren't checked against measurements.", "Against denser k-meshes, in three alloys, the semilocal permittivities, stiffnesses and e33 moved by 0.2% at most, and the shears' e by under 2%.", "In 8 polar cells VASP, along our DFT code's patterns of shifts, differed on average by 12.6% in the ions' part of ε33, 1.2% in e33 and 0.3% in C33.", "In 12 nitride alloys, the standard deviation between two or three quasi-random arrangements was 0 to 8% in e33, 1 to 12% in d33f and 0 to 5% in ε33."], "phases": {"wurtzite": {"static_permittivity_33": {"r²SCAN+rVV10": 15.13, "r²SCAN": 15.14, "PBEsol": 16.43, "LDA": 16.2}, "static_permittivity_11": {"r²SCAN+rVV10": 10.47, "r²SCAN": 10.52, "PBEsol": 11.02, "LDA": 10.82}, "optical_permittivity_33": {"r²SCAN+rVV10": 5.45, "r²SCAN": 5.42, "PBEsol": 6.02, "LDA": 5.97}, "optical_permittivity_11": {"r²SCAN+rVV10": 5.26, "r²SCAN": 5.23, "PBEsol": 5.74, "LDA": 5.71}, "e33_C_per_m2": {"r²SCAN+rVV10": 2.8, "r²SCAN": 2.72, "PBEsol": 3.06, "LDA": 3.19}, "e31_C_per_m2": {"r²SCAN+rVV10": -0.74, "r²SCAN": -0.71, "PBEsol": -0.78, "LDA": -0.83}, "e15_C_per_m2": {"r²SCAN+rVV10": -0.24, "r²SCAN": -0.22, "PBEsol": -0.23, "LDA": -0.25}, "d33f_pm_per_V": {"r²SCAN+rVV10": 15.52, "r²SCAN": 14.96, "PBEsol": 19.36, "LDA": 19.5}, "e31f_C_per_m2": {"r²SCAN+rVV10": -2.7, "r²SCAN": -2.56, "PBEsol": -3.21, "LDA": -3.43}, "thickness_coupling_kt2_percent": {"r²SCAN+rVV10": 24.5, "r²SCAN": 23.3, "PBEsol": 28.9, "LDA": 30.3}, "C33_GPa": {"r²SCAN+rVV10": 181, "r²SCAN": 182, "PBEsol": 158, "LDA": 164}, "C11_GPa": {"r²SCAN+rVV10": 258, "r²SCAN": 257, "PBEsol": 248, "LDA": 260}, "C12_GPa": {"r²SCAN+rVV10": 140, "r²SCAN": 135, "PBEsol": 139, "LDA": 149}, "C13_GPa": {"r²SCAN+rVV10": 126, "r²SCAN": 124, "PBEsol": 125, "LDA": 134}, "C44_GPa": {"r²SCAN+rVV10": 98, "r²SCAN": 97, "PBEsol": 94, "LDA": 98}, "sound_speed_along_c_km_per_s": {"r²SCAN+rVV10": 8.0, "r²SCAN": 7.98, "PBEsol": 7.69, "LDA": 7.81}, "gap_eV": {"r²SCAN+rVV10": 3.25, "r²SCAN": 3.29, "PBEsol": 2.77, "LDA": 2.71, "HSE06": 4.09}, "lattice_constants_A": {"r²SCAN+rVV10": [3.385, 4.991], "r²SCAN": [3.388, 5.012], "PBEsol": [3.392, 4.95], "LDA": [3.368, 4.892]}, "what_explains_them_in_r²SCAN+rVV10": {"c_over_a": 1.474, "mean_u": 0.4064, "least_and_most_buckling_of_a_column_A": [0.23, 0.63], "volume_per_cation_site_A3": 24.76, "density_g_per_cm3": 3.742, "by_element": {"Al": {"coordination": 3.9, "bond_A": 1.923, "bader_charge_e": 2.48, "born_charge_11_33_e": [2.65, 2.75], "shift_against_N_pm_per_MV_per_cm": 0.33, "shift_against_N_pm_per_percent_of_strain": 1.24}, "Y": {"coordination": 4.1, "bond_A": 2.229, "bader_charge_e": 1.97, "born_charge_11_33_e": [3.21, 3.42], "shift_against_N_pm_per_MV_per_cm": 0.51, "shift_against_N_pm_per_percent_of_strain": 2.16}, "Sc": {"coordination": 4.0, "bond_A": 2.106, "bader_charge_e": 1.89, "born_charge_11_33_e": [3.0, 3.34], "shift_against_N_pm_per_MV_per_cm": 0.57, "shift_against_N_pm_per_percent_of_strain": 2.21}, "N": {"coordination": 3.6, "bond_A": 1.98, "bader_charge_e": -2.25, "born_charge_11_33_e": [-2.83, -3.01]}}, "mean_stress_in_the_plane_GPa": 2.3, "effective_polar_frequency_11_33_per_cm": [553, 430], "ions'_part_of_the_permittivity_33": {"linear": 9.68, "between fields of ±1 MV/cm": 9.66}, "with_the_ions_clamped": {"e33_C_per_m2": -0.43, "C33_GPa": 330}, "ions'_part_of_e33_C_per_m2": {"linear": 3.24, "between strains of ±0.5%": 3.24}}}}, "changes": {"from": "Al0.75Sc0.25N with Y on 16.7% of the cation sites, as a (0001) film at 0% biaxial strain", "the wurtzite phase's static permittivity along c": {"r²SCAN+rVV10": 0.77, "r²SCAN": 0.75, "PBEsol": 0.98, "LDA": 0.99, "methods_agree_on_the_sign": "yes"}, "the wurtzite phase's e33, in C/m²": {"r²SCAN+rVV10": 0.26, "r²SCAN": 0.27, "PBEsol": 0.33, "LDA": 0.32, "methods_agree_on_the_sign": "yes"}, "the wurtzite phase's d33 with its plane clamped, in pm/V": {"r²SCAN+rVV10": 2.47, "r²SCAN": 2.41, "PBEsol": 3.48, "LDA": 3.41, "methods_agree_on_the_sign": "yes"}, "the wurtzite phase's thickness coupling kt², in %": {"r²SCAN+rVV10": 3.8, "r²SCAN": 3.8, "PBEsol": 4.8, "LDA": 4.8, "methods_agree_on_the_sign": "yes"}, "the wurtzite phase's C33, in GPa": {"r²SCAN+rVV10": -13, "r²SCAN": -13, "PBEsol": -14, "LDA": -14, "methods_agree_on_the_sign": "yes"}}, "r²SCAN+rVV10_structure_of_the_wurtzite_phase": {"cell_A": [[10.155, 0.0, 0.0], [0.0, 11.726, 0.0], [0.0, 0.0, 9.982]], "fractional_positions": {"Al": "0.0017 0.0032 0.0057; 0.1625 0.2465 0.0158; 0.9923 0.1563 0.2500; 0.1675 0.4113 0.2474; 0.9945 0.0013 0.5038; 0.9971 0.1537 0.7568; 0.0029 0.4877 0.0125; 0.1593 0.9247 0.2581; 0.0082 0.5107 0.5035; 0.1616 0.7565 0.5121; 0.9965 0.6759 0.7612; 0.1581 0.9224 0.7501; 0.3443 0.1662 0.2588; 0.5031 0.4052 0.2648; 0.5148 0.2485 0.5017; 0.3339 0.4948 0.0205; 0.4970 0.7557 0.0088; 0.5017 0.9223 0.2526; 0.4908 0.7534 0.5007; 0.4913 0.9182 0.7605; 0.8445 0.2417 0.0062; 0.6679 0.1686 0.2475; 0.8332 0.2395 0.5002; 0.6755 0.1587 0.7614; 0.8312 0.7598 0.0121; 0.8340 0.9305 0.2485; 0.6644 0.4951 0.5037; 0.8455 0.9199 0.7657", "Y": "0.1615 0.2454 0.4783; 0.1706 0.4186 0.7558; 0.0080 0.6687 0.2303; 0.6666 0.0111 0.5044; 0.8459 0.4025 0.7306; 0.6673 0.4952 0.9919; 0.8373 0.7534 0.4877; 0.6659 0.6806 0.7464", "Sc": "0.1656 0.7576 0.9793; 0.3220 0.0003 0.0070; 0.4959 0.2491 0.9954; 0.3331 0.9893 0.4862; 0.3290 0.1594 0.7416; 0.4964 0.4090 0.7297; 0.3319 0.6801 0.2394; 0.3348 0.5097 0.4748; 0.3337 0.6723 0.7432; 0.6686 0.9974 0.9878; 0.8354 0.4025 0.2568; 0.6554 0.6694 0.2430", "N": "0.0023 0.0018 0.1949; 0.1676 0.2420 0.2153; 0.9773 0.1533 0.4371; 0.1555 0.4294 0.4420; 0.9983 0.9992 0.6970; 0.1472 0.2357 0.7009; 0.0023 0.1633 0.9526; 0.1701 0.4138 0.9822; 0.0081 0.4818 0.1994; 0.1769 0.7791 0.1831; 0.0230 0.6638 0.4514; 0.1458 0.9136 0.4495; 0.0056 0.5279 0.6934; 0.1537 0.7610 0.7149; 0.9842 0.6574 0.9646; 0.1509 0.9296 0.9381; 0.3307 0.0048 0.2237; 0.5009 0.2481 0.2051; 0.3621 0.1654 0.4517; 0.5117 0.4067 0.4590; 0.3283 0.9872 0.7030; 0.5191 0.2306 0.6959; 0.3170 0.1709 0.9537; 0.4745 0.4161 0.9411; 0.3388 0.4876 0.2180; 0.4965 0.7696 0.1956; 0.3248 0.6901 0.4564; 0.5021 0.9026 0.4386; 0.3405 0.5084 0.6795; 0.4890 0.7722 0.6889; 0.3452 0.6570 0.9670; 0.4880 0.9079 0.9489; 0.6627 0.0066 0.2080; 0.8356 0.2308 0.1941; 0.6721 0.1911 0.4336; 0.8406 0.4156 0.4743; 0.6675 0.9928 0.7381; 0.8345 0.2129 0.6877; 0.6822 0.1749 0.9484; 0.8578 0.3991 0.9605; 0.6571 0.4880 0.2143; 0.8236 0.7706 0.2077; 0.6412 0.6549 0.4619; 0.8460 0.9316 0.4354; 0.6646 0.4964 0.7022; 0.8540 0.7680 0.7113; 0.6659 0.6881 0.9766; 0.8510 0.9152 0.9566"}}, "run_times": ["one phase's search with PET-MAD, and its r²SCAN+rVV10 relaxations in our DFT code, 2 runs (96 atoms): 200 to 244 s each on 8 vCPUs (AMD EPYC).", "one phase's r²SCAN+rVV10 relaxations in our DFT code as a clamped film, with starts and steps from PET-MAD (96 atoms): 357 s on 8 vCPUs (Intel Xeon).", "r²SCAN+rVV10 relaxations and responses to fields and strains, for 1 phase, in our DFT code (96 atoms): 2,541 s on 16 vCPUs (Intel Xeon).", "the phases relaxed again in r²SCAN, in our DFT code, with steps from PET-MAD (96 atoms): 220 s on 8 vCPUs (Intel Xeon).", "r²SCAN relaxations and responses to fields and strains, for 1 phase, in our DFT code (96 atoms): 1,310 s on 16 vCPUs (Intel Xeon).", "the phases relaxed again in PBEsol, in our DFT code, with steps from PET-MAD (96 atoms): 222 s on 8 vCPUs (Intel Xeon).", "PBEsol relaxations and responses to fields and strains, for 1 phase, in our DFT code (96 atoms): 360 s on 16 vCPUs (Intel Xeon).", "the phases relaxed again in LDA, in our DFT code, with steps from PET-MAD (96 atoms): 225 s on 8 vCPUs (Intel Xeon).", "LDA relaxations and responses to fields and strains, for 1 phase, in our DFT code (96 atoms): 1,142 s on 16 vCPUs (Intel Xeon).", "HSE06 single points in our DFT code, with a search for lower electronic states (96 atoms): 346 s on 16 vCPUs (Intel Xeon)."]}